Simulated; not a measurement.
{"formula": "GaN", "space_group": "P6_3mc", "property": "a dopant's or impurity's charge states, levels and formation energy", "of": {"defect": "Ca on Ga's site"}, "series": ["Guests on Ga's site in GaN (P6_3mc)", "Ca on Ga's site in different crystals"], "results": {"r²SCAN": {"method": {"name": "r²SCAN supercell at one k-point, searched from several starting structures in PBEsol, corrected for its size, and set against HSE06's band edges, with the energies of the states that are stable or nearly so from a larger supercell of 140 atoms", "program": "VASP 6.6.1 for the supercells and the alignment of the band edges, and our DFT code for the host's permittivities, gap in HSE06 and competing phases, with our own scripts for the search, the relaxations and the size correction", "known_error": "As it's run here, 23 levels of single acceptors were 0.20 eV from measured ones on average, or 48% of their mean depth, and mostly too deep. It gave no value for 1 more, which may be the harder ones. The tests of the method as it's run here weren't blind: the calculation, and our rules for which values count, were refined after results on those cases had been seen, though nothing was fitted to them. With earlier builds and no larger supercell, a blind test missed our pass mark on 15 acceptors, whose depths were 0.20 eV from measured ones on average (75% of the mean depth), and mostly too large. Localised holes have come out as much as 0.8 eV too deep, which for Zn in Ga₂O₃ was 108% of the measured depth. Formation energies were checked only for 8 interstitial 3d metals in Si, and were 0.43 eV (16%) from measured ones on average, and mostly too low.", "formation_energies": "They are VASP's, all lowered by 0.11 eV, which is our DFT code's difference from it on single points at a charge of −1, each with its own elements. That is because VASP's PAW files here are lighter."}, "values": {"host_band_gap_in_HSE06_eV": 3.21, "stable_charges": [0, -1], "further_charges_may_be_stable": true, "transition_levels": [{"charges": "0/-1", "rests_on": "the carrier's orbital in the distorted cell without it, which avoids self-interaction", "above_valence_band_eV": 0.74, "below_conduction_band_eV": 2.48, "kind": "hole localised at the defect"}], "formation_energy_with_fermi_level_at_valence_band_top_eV": {"0": 3.1, "-1": 3.84}, "formation_energy_with_fermi_level_in_mid_gap_eV": 2.23, "growth_for_these_energies": {"favours_the_defect": "most", "chemical_potentials_from_elements_at_0_K_eV": {"Ca": -1.25, "Ga": -0.27}, "in_equilibrium_with": ["N₂ gas at 1000 K and 1 bar", "solid CaGaN from the Materials Project"]}, "unpaired_electrons": {"0": 1, "-1": 0}}, "bader_charges": {"method": "Bader's partition of r²SCAN's density in our DFT code, on VASP's structures and spins, in units of e. They are usually much smaller than formal charges.", "by_the_cell's_charge": {"−1": {"guest": 1.42, "atom_that_it_replaces": 1.67, "nearest_neighbours": [{"element": "N", "count": 4, "mean_charge": -1.73, "in_the_perfect_crystal": -1.67}]}}}, "second_code": {"method": "Our DFT code repeated the stable states in r²SCAN as single points on VASP's structures and spins, with its own PAW files and its own energies of the elements. It then searched each for a lower electronic state, with the spin free and the atoms held. The structures, the band edges, any change in a larger supercell and any hydrogen-like estimate are taken from the first calculation, so those aren't checked. For a localised carrier only the closed shell at its structure was repeated, since its energy is taken from that.", "levels_above_valence_band": {"(0/−1)": {"VASP_eV": 0.74, "dft_eV": 0.72, "difference_as_percent_of_the_gap": -0.5}}, "formation_energy_from_the_elements_in_mid_gap": {"VASP_eV": 1.36, "dft_eV": 1.25, "difference_as_percent": -8.4}, "search_by_charge": {"−1": "It found no state more than 0.05 eV lower."}}}, "HSE06": {"method": {"name": "HSE06 supercell at one k-point, with the atoms relaxed from where r²SCAN left them after a search in PBEsol, and corrected for its size, with r²SCAN's changes of energy in a larger supercell of 140 atoms", "program": "Our DFT code, after the semilocal runs in VASP 6.6.1, with our own scripts for the search, the relaxations and the size correction", "known_error": "As it's run here, 22 levels of single acceptors were 0.12 eV from measured ones on average, or 29% of their mean depth. It gave no value for 2 more, which may be the harder ones. The tests of the method as it's run here weren't blind: the calculation, and our rules for which values count, were refined after results on those cases had been seen, though nothing was fitted to them. It usually binds a localised hole less deeply than the study in r²SCAN does."}, "values": {"host_band_gap_eV": 3.21, "stable_charges": [1, 0, -1], "further_charges_may_be_stable": true, "transition_levels": [{"charges": "+1/0", "above_valence_band_eV": 0.16, "below_conduction_band_eV": 3.05}, {"charges": "0/-1", "above_valence_band_eV": 0.42, "below_conduction_band_eV": 2.79}], "capture_of_a_carrier": {"charge_before": 0, "captures": "electron", "zero_phonon_line_eV": 2.79, "relaxation_energy_eV": 0.58, "mean_phonon_energy_meV": 57, "huang_rhys_factor": 10.2, "classical_barrier_to_nonradiative_capture_eV": 2.14, "emission_peak_if_radiative_eV": 2.22, "emission_width_at_300_K_eV": 0.48}}}, "DD-RSH-CAM": {"method": {"name": "DD-RSH-CAM supercell at one k-point, with the atoms relaxed from where r²SCAN left them after a search in PBEsol, and corrected for its size, with r²SCAN's changes of energy in a larger supercell of 140 atoms", "program": "Our DFT code, after the semilocal runs in VASP 6.6.1, with our own scripts for the search, the relaxations and the size correction", "known_error": "As it's run here, 20 levels of single acceptors were 0.53 eV from measured ones on average, or 122% of their mean depth, and mostly too deep. We count that as a miss. It gave no value for 4 more, which may be the harder ones. The tests of the method as it's run here weren't blind: the calculation, and our rules for which values count, were refined after results on those cases had been seen, though nothing was fitted to them. Localised holes have come out over 1 eV too deep, which for Li in MgO is over 150% of the measured depth."}, "values": {"host_band_gap_eV": 3.63, "stable_charges": [1, 0, -1], "further_charges_may_be_stable": true, "transition_levels": [{"charges": "+1/0", "above_valence_band_eV": 0.59, "below_conduction_band_eV": 3.04}, {"charges": "0/-1", "above_valence_band_eV": 0.87, "below_conduction_band_eV": 2.77}], "capture_of_a_carrier": {"charge_before": 0, "captures": "electron", "zero_phonon_line_eV": 2.77, "relaxation_energy_eV": 0.69, "mean_phonon_energy_meV": 56, "huang_rhys_factor": 12.4, "classical_barrier_to_nonradiative_capture_eV": 1.56, "emission_peak_if_radiative_eV": 2.08, "emission_width_at_300_K_eV": 0.52}}}}, "agreement": "The functionals r²SCAN, HSE06 and DD-RSH-CAM agree that this defect can turn negative (an acceptor level), but not on whether it can also turn positive (a donor level): in r²SCAN it is stable at a charge of 0 and −1; in HSE06 and DD-RSH-CAM at +1, 0 and −1. A level counts here however deep it is, and needn't dope the crystal. Further charges may be stable in each. Of the levels that can be compared, (0/−1) differs most: r²SCAN, HSE06 and DD-RSH-CAM put it 23%, 13% and 24% of the way up their gaps, and differ by 11% of the gap. These results aren't independent: the hybrids start from r²SCAN's structures and spins, or from each other's, and try no other charge, and r²SCAN takes HSE06's band edges.", "formation_energy_from_the_elements_in_mid_gap": {"about": "The guest comes from its element at 0 K, and any atom that it replaces returns to its own, so no compound limits their chemical potentials. The Fermi level is in the middle of HSE06's gap, and each method has its own lowest charge there. The elements have r²SCAN's structures and magnetic orders in each method, but for weak moments and moves worth under 0.05 eV, and any change that r²SCAN found in a larger supercell is added in each. Unless it's noted otherwise, the r²SCAN and rev-vdW-DF2 values are VASP's, shifted by our DFT code's difference from it on single points in r²SCAN. The HSE06 value comes from the same code and supercells as its levels, with no dispersion forces. The rev-vdW-DF2 value comes from single points in VASP on r²SCAN's structures and spins, at each charge within 0.5 eV of the lowest in r²SCAN. HSE06's and rev-vdW-DF2's formation energies haven't been checked against measurements.", "r²SCAN": {"program": "VASP, shifted towards our DFT code", "charge": -1, "energy_eV": 1.25}, "HSE06": {"program": "our DFT code", "charge": -1, "energy_eV": 1.47, "by_charge_with_fermi_level_at_valence_band_top_eV": {"+1": 2.5, "0": 2.66, "−1": 3.08}}, "rev-vdW-DF2": {"program": "VASP, shifted towards our DFT code", "charge": -1, "energy_eV": 1.06}, "agreement": {"on_the_sign": "they agree", "spread_eV": 0.41, "spread_as_percent_of_the_mean_size": 33}}, "explaining_quantities": {"about": "These are for the first supercell, and the charges that came out stable, except those whose energy is only an estimate. Each functional relaxes from the last one's structure, and stops once it's predicted to gain under 8 meV more (16 in r²SCAN, after its first step), so distances may be a few hundredths of an Å off its own minimum, or still the last one's. One k-point can split bonds that should be equal, by as much as 6% for a soft centre in a narrow gap, and so a splitting of that size doesn't show a real distortion. A guest's move off its site may be false too. Orbitals are Kohn–Sham ones at the supercell's one k-point, which misses the band edges, and count from that functional's own valence-band top with no correction for the cell's charge, so they aren't transition levels. The nearest atoms needn't all be bonded.", "host_band_edges_on_r²SCAN's_structure_with_the_mean_potentials_aligned": {"r²SCAN": {"valence_band_top_eV": 0.0, "conduction_band_bottom_eV": 2.33}, "HSE06": {"valence_band_top_eV": -0.56, "conduction_band_bottom_eV": 2.65}}, "host_static_permittivity_in_r²SCAN_principal_values": [9.6, 9.6, 10.6], "r²SCAN": {"moments_and_shares": "within VASP's atomic spheres", "nearest_atoms_of_the_replaced_atom_Å": {"N": [1.95, 1.95, 1.95, 1.95]}, "by_charge": {"0": {"nearest_atoms_Å": {"N": [2.2, 2.2, 2.21, 2.24]}, "guest_off_its_site_Å": 0.16, "largest_move_of_a_host_atom_Å": 0.4, "percent_of_the_trapped_carrier_on_the_guest": 9}, "-1": {"nearest_atoms_Å": {"N": [2.2, 2.21, 2.21, 2.24]}, "guest_off_its_site_Å": 0.02, "largest_move_of_a_host_atom_Å": 0.28, "the_cell's_moment_μB": 0, "highest_filled_orbital": {"eV": 0.26, "percent_on_the_guest": 7}, "lowest_empty_orbital": {"eV": 3.44, "percent_on_the_guest": 0}}}}, "HSE06": {"moments_and_shares": "Hirshfeld's and Voronoi's, in our DFT code", "nearest_atoms_of_the_replaced_atom_Å": {"N": [1.95, 1.95, 1.95, 1.95]}, "by_charge": {"+1": {"nearest_atoms_Å": {"N": [2.22, 2.23, 2.24, 2.25]}, "guest_off_its_site_Å": 0.13, "largest_move_of_a_host_atom_Å": 0.34, "the_cell's_moment_μB": 2, "moment_on_the_guest_μB": 0.12, "highest_filled_orbital": {"eV": -0.24, "percent_on_the_guest": 0}, "lowest_empty_orbital": {"eV": 0.77, "percent_on_the_guest": 7}}, "0": {"nearest_atoms_Å": {"N": [2.19, 2.2, 2.23, 2.24]}, "guest_off_its_site_Å": 0.14, "largest_move_of_a_host_atom_Å": 0.4, "the_cell's_moment_μB": 1, "moment_on_the_guest_μB": 0.06, "highest_filled_orbital": {"eV": -0.07, "percent_on_the_guest": 4}, "lowest_empty_orbital": {"eV": 1.12, "percent_on_the_guest": 7}}, "-1": {"nearest_atoms_Å": {"N": [2.18, 2.19, 2.19, 2.23]}, "guest_off_its_site_Å": 0.02, "largest_move_of_a_host_atom_Å": 0.25, "the_cell's_moment_μB": 0, "highest_filled_orbital": {"eV": 0.13, "percent_on_the_guest": 5}, "lowest_empty_orbital": {"eV": 4.34, "percent_on_the_guest": 1}}}}, "DD-RSH-CAM": {"moments_and_shares": "Hirshfeld's and Voronoi's, in our DFT code", "nearest_atoms_of_the_replaced_atom_Å": {"N": [1.95, 1.95, 1.95, 1.95]}, "by_charge": {"+1": {"nearest_atoms_Å": {"N": [2.18, 2.23, 2.24, 2.24]}, "guest_off_its_site_Å": 0.16, "largest_move_of_a_host_atom_Å": 0.38, "the_cell's_moment_μB": 2, "moment_on_the_guest_μB": 0.13, "highest_filled_orbital": {"eV": -0.25, "percent_on_the_guest": 1}, "lowest_empty_orbital": {"eV": 1.75, "percent_on_the_guest": 8}}, "0": {"nearest_atoms_Å": {"N": [2.19, 2.19, 2.23, 2.24]}, "guest_off_its_site_Å": 0.14, "largest_move_of_a_host_atom_Å": 0.41, "the_cell's_moment_μB": 1, "moment_on_the_guest_μB": 0.07, "highest_filled_orbital": {"eV": -0.08, "percent_on_the_guest": 4}, "lowest_empty_orbital": {"eV": 2.1, "percent_on_the_guest": 8}}, "-1": {"nearest_atoms_Å": {"N": [2.17, 2.18, 2.19, 2.23]}, "guest_off_its_site_Å": 0.02, "largest_move_of_a_host_atom_Å": 0.26, "the_cell's_moment_μB": 0, "highest_filled_orbital": {"eV": 0.11, "percent_on_the_guest": 5}, "lowest_empty_orbital": {"eV": 4.87, "percent_on_the_guest": 1}}}}}, "structure": {"host": {"relaxed_in": "r²SCAN", "relaxed_by": "our DFT code", "cell": {"a": 3.184, "c": 5.184}, "sites": [["Ga", "2b", "1/3", "2/3", 0], ["N", "2b", "1/3", "2/3", 0.3768]], "starting_structure": "a calculated one from the Materials Project"}, "defect_in_r²SCAN": {"supercell_vectors_Å": [[9.552, 0.0, 0.0], [4.776, 8.272, 0.0], [0.0, 0.0, 10.369]], "the_16_nearest_atoms_from_the_guest_by_charge_Å": {"0": [["N", 1.89, -0.95, -0.6], ["N", 0.09, 2.12, -0.59], ["N", -1.85, -1.03, -0.65], ["N", 0.07, 0.07, 2.24], ["N", 0.06, 0.06, -3.04], ["Ga", 1.71, -0.87, -2.5], ["Ga", -1.58, -0.88, -2.58], ["Ga", 0.07, 1.95, -2.49], ["Ga", -1.54, -2.76, 0.15], ["Ga", -3.18, 0.1, 0.15], ["Ga", 1.71, -2.69, 0.13], ["Ga", -1.5, 2.86, 0.13], ["Ga", -1.52, -0.84, 2.76], ["Ga", 3.27, 0.09, 0.13], ["Ga", 1.67, 2.83, 0.13], ["Ga", 1.65, -0.84, 2.75]], "-1": [["N", -1.8, -1.04, -0.72], ["N", 1.81, -1.03, -0.72], ["N", 0.01, 2.09, -0.72], ["N", 0.0, 0.0, 2.24], ["N", 0.0, 0.0, -3.19], ["Ga", -1.61, -2.76, 0.0], ["Ga", -3.2, -0.01, 0.0], ["Ga", 1.62, -2.76, 0.0], ["Ga", -1.58, 2.79, 0.0], ["Ga", 0.0, 1.88, -2.6], ["Ga", 3.21, -0.01, 0.0], ["Ga", 1.59, 2.78, 0.0], ["Ga", 1.63, -0.94, -2.6], ["Ga", -1.62, -0.94, -2.6], ["Ga", -1.6, -0.92, 2.66], ["Ga", 1.6, -0.92, 2.66]]}}}, "notes": {"on all the methods": ["Charges from +1 to −1 were calculated, in a supercell of 72 atoms whose images lie 9.6 Å apart. There, at one mean-value k-point, away from Γ, VASP relaxed 19 defect structures with PBEsol, and then, with r²SCAN, the best at each charge that the defect held. A relaxation stops, often at its first step in the second functional, once it is predicted to gain under 4 meV more in the first or 8 meV in the second (16 after its first step), and that gain is counted. One that runs out of steps may have up to 50 meV left. The size correction (after Kumagai and Oba) uses a static permittivity of 9.6 to 10.6 by axis. Of the structures in PBEsol, 8 began from random distortions, at charges of 0 and −1. Where PBEsol left other forms near the best there, the lowest few were relaxed in r²SCAN too. That stage found no clearly lower state that is counted.", "Only the nearest neighbours are listed, so longer bonds may be left out.", "Every value leaves out spin–orbit coupling, which in r²SCAN hardly changes the host's gap.", "The host was relaxed with its symmetry kept. On a coarser k-mesh that both codes took, VASP's gap with the supercell's PAW files differs from our DFT code's in HSE06 by −0.009 eV (−0.3%), and in DD-RSH-CAM by −0.003 eV (−0.1%).", "DD-RSH-CAM's share of exact exchange comes from the electronic permittivity in r²SCAN, and wasn't made self-consistent. Fitted to the screening in the random-phase approximation on r²SCAN's bands, its inverse range is 1.44 Å⁻¹.", "The search can still miss a lower structure. In 91 settled defects of a random sample, twelve further random starting structures at each charge that they held lowered the least energy at some Fermi level by over 0.1 eV in 11, in r²SCAN's first supercell. The median of those falls was 0.4 eV (17% of the gap), and the largest 1.9 eV. Counting unstable charges too, 27 of 424 states fell by over 0.1 eV. This record's values include no such further random structures.", "To scale any error here, 0.1 eV is 3.1% of this crystal's gap in HSE06. The tests and other runs of ours that the methods' notes cite mostly used earlier builds of the programs."], "on r²SCAN": ["Aligned by the mean electrostatic potential, HSE06's valence-band top lies 0.56 eV below r²SCAN's, and its conduction-band bottom 0.32 eV above r²SCAN's, whose gap is 2.33 eV with the supercell's settings. Unless it is said below, a deep level stays put while those edges move, so its depth changes by that edge's shift.", "With r²SCAN, VASP also relaxed the states that are stable or nearly so in a larger supercell, of 140 atoms whose images lie 12.2 Å apart, and corrected them likewise. That changed their energies by +0.07 eV at 0, +0.11 eV at 0 with the hole trapped, +0.11 eV at 0 with the hole trapped in another way and −0.18 eV at −1. The results include those changes, while the structures are the first cell's. Any other charge takes the change of the nearest one that was repeated without a trapped carrier. Counting from the valence-band top, the first cell alone gave (0/−1) at 1.02 eV. A still larger cell might move (0/−1) and the formation energy by up to as much again, either way.", "At the level (0/−1) the hole is localised on a single N (one with 1 Ca and 3 Ga neighbours). Its energy is taken from the orbital that it empties, in the distorted cell with that orbital filled, since r²SCAN would spread it out, and moves with the valence-band top from r²SCAN to HSE06. It isn't known whether the defect can turn positive, since no starting structure put a second hole into the first one's distortion.", "At a charge of −1, it has 4 N at 2.20 to 2.24 Å, where Ga had 4 N at 1.95 Å. At a charge of 0 the defect has the localised hole. 44% of its orbital is on one N, with 24% in all on three more N and 9% on one Ca nearby. The first N's 3 bonds to Ga, of 1.88 Å, lengthen by between 0.04 and 0.06 Å, and its bond to Ca, of 2.20 Å, lengthens by 0.02 Å.", "The following capture's numbers are only for information, and aren't settled, since the carrier is loosely trapped, and in an earlier test in GaN such a one's emission came out 0.8 eV too low, or 23% of its gap. At a charge of 0 the defect can capture an electron from the conduction-band bottom, which frees 2.48 eV. The atoms then move, by 1.8 amu^½ Å in mass-weighted distance, and give 0.53 eV to phonons, so the emission peaks at 1.95 eV. That relaxation includes its change of +0.03 eV from the first supercell to the larger one in r²SCAN, since that cell changed the two charges' energies unequally. Of the first supercell's 0.50 eV, 0.20 eV is the correction for the cell's size, mostly for the ions' polarisation beyond it. The motion and its forces are only those within the cell. By the forces that set off that motion, the phonons' mean energy is 55 meV, and so the Huang–Rhys factor is 9.6. That makes the band 0.40 eV wide at half its height in the cold, and 0.45 eV at 300 K. The two states' parabolas cross 1.8 eV up, which is the classical barrier to capture without light. Any error in HSE06's gap passes into these energies.", "These numbers aren't settled, and are only for information. With the Fermi level at the valence-band top, the formation energy came out at 3.86 eV at a charge of +1.", "N₂ is taken as no richer than at 1000 K and 1 bar, and all else is at 0 K.", "The supercell's shape and volume were held, and the strain around this Ca reaches its images, so the formation energies may be too high or too low.", "In GaN, two holes that spread as far over their neighbours as this one still came out about 0.2 eV too deep, or 6% of its gap, in the larger supercell. HSE06 often makes so wide a gap too narrow, by a few tenths of an eV or, in the widest, by over 2 eV, so levels may lie further from one edge or both than is given, and one just inside the true gap may be missed. The edges' error also passes into the formation energies of charged states, and of those with a shallow or localised carrier.", "The chemical potentials rest on energies at 0 K in r²SCAN, by our DFT code, of the elements, the host and any competing phases, each relaxed within its symmetry and searched for lower magnetic states in small cells. Those phases were picked from lists of known and predicted crystals by earlier calculations and learned potentials' estimates, so one may have been missed. Unmeasured cells that seem to be only the host with a little of the guest weren't counted."], "on HSE06": ["Our DFT code then relaxed the perfect cell and four of the defect's structures in HSE06, on the same lattice. The perfect cell's atoms hardly moved. The valence-band top and the gap of 3.21 eV are HSE06's by our DFT code for the crystal's own cell, whose atoms were relaxed likewise, but on a k-mesh and with its symmetry kept. That hardly changed the gap.", "The study in r²SCAN doesn't give +1 as a stable charge. In the hybrid, our test of the orbitals doesn't show the last carriers there to be the band's own. They may still lie largely on the host's atoms, so that charge is less sure.", "At each structure's end our DFT code searched for a lower electronic state, with the net spin free. The atoms were held in that search, so it can miss a state that is lower only once they have moved. For the states that count it found none more than 0.03 eV lower.", "With r²SCAN, VASP also relaxed the states that are stable or nearly so in a larger supercell, of 140 atoms whose images lie 12.2 Å apart, and corrected them likewise. That changed their energies by +0.11 eV at 0 and −0.18 eV at −1. HSE06 wasn't run in that cell, and its energies at those charges are given the same changes. A still larger cell might move a level by up to as much again, either way. Any other charge takes the change of the nearest one that was repeated without a trapped carrier. Where its own hole is spread and not trapped, that state takes the change of the one without it.", "As the Fermi level rises through the gap, the defect's charge goes from +1 to 0, then −1. (+1/0) lies 0.16 eV above the valence-band top and 3.05 eV below the conduction-band bottom. (0/−1) lies 0.42 eV above the valence-band top and 2.79 eV below the conduction-band bottom.", "Counting from the valence-band top, the study from r²SCAN's energies, in the same gap, has (0/−1) at 0.74 eV. That study's energy at a charge of 0 isn't plain r²SCAN's, whose self-interaction tends to spread a carrier. The trapped hole's energy is taken from its orbital, as calculated in the same structure without that carrier.", "At a charge of −1, it has 4 N at 2.18 to 2.23 Å, where Ga had 4 N at 1.95 Å. At a charge of 0, with one unpaired electron and 57% of the atoms' spin on one N, it has 4 N at 2.19 to 2.24 Å, where Ga had 4 N at 1.95 Å. At a charge of +1, with two unpaired electrons and 64% of the atoms' spin on three N, it has 4 N at 2.22 to 2.25 Å, where Ga had 4 N at 1.95 Å.", "The defect's own relaxation in HSE06 gained 0.08 eV at +1, 0.04 eV at 0 and 0.01 eV at −1. With self-interaction taken out, the study in r²SCAN traps a hole 0.74 eV from the valence-band top, at a charge of 0. Methods can differ by half an eV or more on such a carrier, even on one structure.", "At a charge of 0 the defect can capture an electron from the conduction-band bottom, which frees 2.79 eV. The atoms then move, by 1.8 amu^½ Å in mass-weighted distance, and give 0.58 eV to phonons, so the emission peaks at 2.22 eV. That relaxation includes its change of +0.03 eV from the first supercell to the larger one in r²SCAN, since that cell changed the two charges' energies unequally. Of the first supercell's 0.55 eV, 0.16 eV is the correction for the cell's size, mostly for the ions' polarisation beyond it. The motion and its forces are only those within the cell. By the forces that set off that motion, the phonons' mean energy is 57 meV, and so the Huang–Rhys factor is 10. That makes the band 0.43 eV wide at half its height in the cold, and 0.48 eV at 300 K. The two states' parabolas cross 2.1 eV up, which is the classical barrier to capture without light. Any error in HSE06's gap passes into these energies. Stiff modes rule the phonons' mean energy, so the Huang–Rhys factor is a lower bound. This hybrid's light, as it's calculated here, wasn't checked against measurement.", "No starting structure put a second hole into the first one's distortion, so a state with two may lie lower than any here, which would deepen its level or add one.", "HSE06 often makes so wide a gap too narrow, by a few tenths of an eV or, in the widest, by over 2 eV, so levels may lie further from one edge or both than is given, and one just inside the true gap may be missed.", "The search can miss holes that are trapped on separate anions, and the hybrid was given a further start for them only where its notes say so, on one choice of atoms. So a state with several holes may lie lower than any here, by some tenths of an eV or more, which would move or add levels on the valence band's side."], "on DD-RSH-CAM": ["Our DFT code then relaxed the perfect cell and four of the defect's structures in DD-RSH-CAM, on the same lattice. The perfect cell's atoms hardly moved. The valence-band top and the gap of 3.63 eV are DD-RSH-CAM's by our DFT code for the crystal's own cell, whose atoms were relaxed likewise, but on a k-mesh and with its symmetry kept. That hardly changed the gap. DD-RSH-CAM's share of exact exchange falls from 100% at short range to 18% at long range, which is the inverse of the crystal's electronic permittivity, and is half way between at 0.3 Å.", "At each structure's end our DFT code searched for a lower electronic state, with the net spin free. The atoms were held in that search, so it can miss a state that is lower only once they have moved. For the states that count it found none more than 0.03 eV lower.", "With r²SCAN, VASP also relaxed the states that are stable or nearly so in a larger supercell, of 140 atoms whose images lie 12.2 Å apart, and corrected them likewise. That changed their energies by +0.11 eV at 0 and −0.18 eV at −1. DD-RSH-CAM wasn't run in that cell, and its energies at those charges are given the same changes. A still larger cell might move a level by up to as much again, either way. Any other charge takes the change of the nearest one that was repeated without a trapped carrier. Where its own hole is spread and not trapped, that state takes the change of the one without it.", "As the Fermi level rises through the gap, the defect's charge goes from +1 to 0, then −1. (+1/0) lies 0.59 eV above the valence-band top and 3.04 eV below the conduction-band bottom. (0/−1) lies 0.87 eV above the valence-band top and 2.77 eV below the conduction-band bottom.", "Counting from the valence-band top, the study from r²SCAN's energies, in HSE06's gap of 3.2 eV, has (0/−1) at 0.74 eV. That puts (0/−1) 2.48 eV below HSE06's conduction-band bottom. That study's energy at a charge of 0 isn't plain r²SCAN's, whose self-interaction tends to spread a carrier. The trapped hole's energy is taken from its orbital, as calculated in the same structure without that carrier.", "At a charge of −1, it has 4 N at 2.17 to 2.23 Å, where Ga had 4 N at 1.95 Å. At a charge of 0, with one unpaired electron and 66% of the atoms' spin on one N, it has 4 N at 2.19 to 2.24 Å, where Ga had 4 N at 1.95 Å. At a charge of +1, with two unpaired electrons and 67% of the atoms' spin on two N, it has 4 N at 2.18 to 2.24 Å, where Ga had 4 N at 1.95 Å.", "The defect's own relaxation in DD-RSH-CAM gained 0.19 eV at +1, 0.10 eV at 0 and 0.01 eV at −1. With self-interaction taken out, the study in r²SCAN traps a hole 0.74 eV from the valence-band top, at a charge of 0. Methods can differ by half an eV or more on such a carrier, even on one structure.", "At a charge of 0 the defect can capture an electron from the conduction-band bottom, which frees 2.77 eV. The atoms then move, by 2.1 amu^½ Å in mass-weighted distance, and give 0.69 eV to phonons, so the emission peaks at 2.08 eV. That relaxation includes its change of +0.03 eV from the first supercell to the larger one in r²SCAN, since that cell changed the two charges' energies unequally. Of the first supercell's 0.66 eV, 0.16 eV is the correction for the cell's size, mostly for the ions' polarisation beyond it. The motion and its forces are only those within the cell. By the forces that set off that motion, the phonons' mean energy is 56 meV, and so the Huang–Rhys factor is 12. That makes the band 0.46 eV wide at half its height in the cold, and 0.52 eV at 300 K. The two states' parabolas cross 1.6 eV up, which is the classical barrier to capture without light. Any error in DD-RSH-CAM's gap passes into these energies. Stiff modes rule the phonons' mean energy, so the Huang–Rhys factor is a lower bound. This hybrid's light, as it's calculated here, wasn't checked against measurement.", "No starting structure put a second hole into the first one's distortion, so a state with two may lie lower than any here, which would deepen its level or add one.", "The search can miss holes that are trapped on separate anions, and the hybrid was given a further start for them only where its notes say so, on one choice of atoms. So a state with several holes may lie lower than any here, by some tenths of an eV or more, which would move or add levels on the valence band's side."]}, "run_times": ["HSE06 single point, with a search for lower states, in our DFT code (72 atoms): 183 s on 8 vCPUs (AMD EPYC).", "HSE06 relaxation, with a search for lower states, in our DFT code (72 atoms): 93 s on 8 vCPUs (AMD EPYC).", "HSE06 band edges of the host in our DFT code (4 atoms): 6 s on 16 vCPUs (AMD EPYC).", "HSE06 relaxation of the host's own cell in our DFT code (4 atoms): 14 s on 8 vCPUs (Intel Xeon).", "HSE06 band edges of the host in our DFT code (4 atoms): 13 s on 8 vCPUs (AMD EPYC).", "HSE06 relaxation, with a search for lower states, in our DFT code, 2 runs (72 atoms): 20 to 35 s each on one H200.", "HSE06 relaxation, with a search for lower states, in our DFT code, 2 runs (72 atoms): 20 to 22 s each on one H100.", "DD-RSH-CAM single point, with a search for lower states, in our DFT code (72 atoms): 326 s on 8 vCPUs (AMD EPYC).", "DD-RSH-CAM relaxation, with a search for lower states, in our DFT code (72 atoms): 157 s on 8 vCPUs (AMD EPYC).", "DD-RSH-CAM band edges of the host in our DFT code (4 atoms): 7 s on 16 vCPUs (AMD EPYC).", "DD-RSH-CAM relaxation of the host's own cell in our DFT code (4 atoms): 15 s on 8 vCPUs (AMD EPYC).", "DD-RSH-CAM band edges of the host in our DFT code (4 atoms): 21 s on 8 vCPUs (Intel Xeon).", "DD-RSH-CAM relaxation, with a search for lower states, in our DFT code, 4 runs (72 atoms): 28 to 50 s each on one H100.", "HSE06 single point, with a search for lower states, in our DFT code (72 atoms): 10 s on one H200.", "DD-RSH-CAM single point, with a search for lower states, in our DFT code (72 atoms): 14 s on one H100.", "HSE06 single point of a reference in our DFT code, 2 runs (1 to 4 atoms): 14 to 38 s each on 8 vCPUs (AMD EPYC).", "r²SCAN single point, with a search for lower states, in our DFT code, 3 runs (72 atoms): 29 to 39 s each on 8 vCPUs (AMD EPYC).", "r²SCAN single point of a reference in our DFT code, 2 runs (1 to 4 atoms): 3 to 4 s each on 8 vCPUs (AMD EPYC)."]}